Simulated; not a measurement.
{"formula": "Li2Ca2P6O18·8H2O", "space_group": "P-1", "property": "effective masses", "method": {"name": "r²SCAN without spin–orbit coupling or phonons, as the bare bands' conductivity masses, averaged over each edge's carriers at 300 K", "program": "The DFT code and BoltzTraP2 26.3.1", "known_error": "We have no test on bands as narrow as its holes', whose masses depend strongly on the functional, and whose real carriers often hop as small polarons, while in our tests the electrons' masses of 12 semiconductors were 8% off HSE06's."}, "notes": ["A carrier's mass is the harmonic mean over directions.", "The distance to the next band is the least at one k-point, among the states within 0.1 eV of the edge.", "A density-of-states mass gives the effective density of states at 300 K, and can lie under the conductivity mass where a band isn't parabolic.", "Values are capped at 50 mₑ. A heavier mass is only rough, and the interpolation's noise can make it far too light.", "Coordinates of k are in the reciprocal axes of the conventional cell.", "The remaining notes are on the crystal's structure and ground state.", "The gap in r²SCAN is typically 20 to 30% too narrow, by our tests."], "structure": {"cell": {"a": 7.218, "b": 7.586, "c": 10.172, "alpha": 85.73, "beta": 74.38, "gamma": 78.58}, "sites": [["Li", "1a", 0, 0, 0], ["Li", "1g", 0, 0.5, 0.5], ["Ca", "2i", 0.172, 0.193, 0.2403], ["H", "2i", 0.068, 0.2607, 0.7907], ["H", "2i", 0.0876, 0.6347, 0.0905], ["H", "2i", 0.1529, 0.3439, 0.9778], ["H", "2i", 0.1749, 0.178, 0.5522], ["H", "2i", 0.2981, 0.2957, 0.5956], ["H", "2i", 0.3064, 0.8613, 0.0921], ["H", "2i", 0.3499, 0.3858, 0.988], ["H", "2i", 0.359, 0.9815, 0.9651], ["P", "2i", 0.2554, 0.8041, 0.4857], ["P", "2i", 0.334, 0.8014, 0.7483], ["P", "2i", 0.4097, 0.5475, 0.2687], ["O", "2i", 0.02, 0.2622, 0.8903], ["O", "2i", 0.0997, 0.7042, 0.5627], ["O", "2i", 0.1214, 0.8561, 0.8148], ["O", "2i", 0.1649, 0.2794, 0.6081], ["O", "2i", 0.2045, 0.9711, 0.4075], ["O", "2i", 0.2146, 0.3886, 0.0413], ["O", "2i", 0.2446, 0.4492, 0.3259], ["O", "2i", 0.2672, 0.9827, 0.0553], ["O", "2i", 0.3765, 0.8487, 0.5867], ["O", "2i", 0.3823, 0.5851, 0.7512], ["O", "2i", 0.4164, 0.6566, 0.1407], ["O", "2i", 0.429, 0.667, 0.388], ["O", "2i", 0.4788, 0.8733, 0.7987]], "relaxed_in": "r²SCAN", "starting_structure": "a measured one from the Crystallography Open Database"}, "values": {"electron_mass_mₑ": 0.55, "electron_masses_by_direction_mₑ": {"at 12° from [011]": 0.53, "at 20° from [1−11]": 0.55, "at 13° from [11−1]": 0.58}, "electron_density_of_states_mass_mₑ": 0.55, "effective_density_of_conduction_states_at_300_K_per_cm3": 1e+19, "conduction_bottom_at": "Γ", "distance_to_the_next_conduction_band_eV": 1.42, "hole_mass_mₑ": 33, "hole_masses_by_direction_mₑ": {"at 18° from the normal to the ac plane": 16, "at 23° from a": "over 50", "at 16° from the normal to the ab plane": "over 50"}, "hole_density_of_states_mass_mₑ": 12, "effective_density_of_valence_states_at_300_K_per_cm3": 1.1e+21, "valence_top_at": "zone-boundary point k = (0, 0.5, 0)", "distance_to_the_next_valence_band_eV": 0.0}, "ground_state": {"method": "r²SCAN", "program": "dft", "energy_above_hull_meV_per_atom": 28, "magnetic_order": "none"}, "notes_on_the_results": {"notes": ["Holes, whose edge lies at the zone-boundary point k = (0, 0.5, 0): 15.9 mₑ at 18° from the normal to the ac plane, 51 at 23° from a and 100 at 16° from the normal to the ab plane, with a harmonic mean of 32.5. Their density-of-states mass, with all bands and valleys, is 12.5 mₑ. At the edge's own wavevector, the next band lies 0.09 eV lower. Among the states within 0.1 eV of the edge, that vertical distance falls to zero."]}, "run_times": {"this_property": ["r²SCAN single point with band energies, 5 runs (52 atoms, 18 k-points): from 35 s (bands at 61 k-points) to 62 s (bands at 320 k-points) on 16 vCPUs (AMD EPYC), summing to 3.8 min.", "BoltzTraP2, band interpolation and Boltzmann transport (52 atoms, 9 bands, 348 irreducible k-points): 8 s on 4 vCPUs (AMD EPYC).", "Together these used 62 vCPU-minutes."]}}